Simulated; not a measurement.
{"formula": "NiMn2Ti3(PO4)6", "space_group": "R3", "property": "effective masses", "method": {"name": "r²SCAN+U without spin–orbit coupling or phonons, as the bare bands' conductivity masses, averaged over each edge's carriers at 300 K", "program": "The DFT code and BoltzTraP2 26.3.1"}, "notes": ["A carrier's mass is the harmonic mean over directions.", "The distance to the next band is the least at one k-point, among the states within 0.1 eV of the edge.", "A density-of-states mass is that of one band with both spins which would hold as many carriers.", "The moments are held in their order, which a real crystal may have lost at 300 K. Another order, even of nearly the same energy, can halve or double a heavy mass.", "Values are capped at 50 mₑ. A heavier mass is only rough, and the interpolation's noise can make it far too light.", "These masses can depend strongly on the U, and with the same U two codes differed by a quarter in one of our tests. Real carriers in such a crystal may hop as small polarons, which are left out.", "Coordinates of k are in the reciprocal axes of the conventional cell.", "The remaining notes are on the crystal's structure and ground state.", "In our tests on oxides, the gap in r²SCAN with a U missed measured ones by 0.5 eV on average, and was about as often too wide as too narrow.", "r²SCAN+U can choose the wrong magnetic order, or give one to a crystal that really has none."], "caution": "Some of these results are doubtful; see the notes after them.", "structure": {"cell": {"a": 8.566, "c": 20.934}, "sites": [["Ni", "3a", 0, 0, 0.0019], ["Mn", "3a", 0, 0, 0.1403], ["Mn", "3a", 0, 0, 0.6426], ["Ti", "3a", 0, 0, 0.2872], ["Ti", "3a", 0, 0, 0.4977], ["Ti", "3a", 0, 0, 0.7906], ["P", "9b", 0.0003, 0.2932, 0.8961], ["P", "9b", 0.0028, 0.7085, 0.3935], ["O", "9b", -0.0006, 0.1879, 0.8355], ["O", "9b", 0.0035, 0.8117, 0.3331], ["O", "9b", 0.0224, 0.8256, 0.4518], ["O", "9b", 0.0048, 0.1771, 0.5616], ["O", "9b", 0.0292, 0.8339, 0.069], ["O", "9b", 0.1362, 0.4587, 0.6231], ["O", "9b", 0.1736, 0.4804, 0.8888], ["O", "9b", 0.1709, 0.6868, 0.3884]], "relaxed_in": "r²SCAN+U (U = 2.4 eV on Ni, 1.7 eV on Mn and 1.4 eV on Ti)", "starting_structure": "a calculated one from the Materials Project"}, "values": {"electron_mass_mₑ": 40, "electron_masses_by_direction_mₑ": {"in the ab plane": "over 50", "along c": 22}, "electron_density_of_states_mass_mₑ": 14, "effective_density_of_conduction_states_at_300_K_per_cm3": 1.2e+21, "conduction_bottom_at": "near k = (0, 0, 0.23)", "distance_to_the_next_conduction_band_of_its_spin_eV": 0.1, "distance_to_the_conduction_bottom_of_the_other_spin_eV": 0.0, "hole_mass_mₑ": 11, "hole_masses_by_direction_mₑ": {"in the ab plane": 26, "along c": 5.0}, "hole_density_of_states_mass_mₑ": 8.4, "effective_density_of_valence_states_at_300_K_per_cm3": 6.1e+20, "valence_top_at": "near k = (0, 0, 0.23)", "distance_to_the_next_valence_band_of_its_spin_eV": 0.0, "distance_to_the_valence_top_of_the_other_spin_eV": 0.25}, "ground_state": {"method": "r²SCAN+U", "program": "dft", "energy_above_hull_meV_per_atom": 12, "magnetic_order": "ferromagnetic", "kind_of_order_is_decided_in_this_method": false}, "notes_on_the_results": {"notes": ["Electrons, whose edge lies at a point near k = (0, 0, 0.23): 65 mₑ in the ab plane and 22.2 along c, with a harmonic mean of 39.7. Their density-of-states mass, that of one band with both spins which would hold as many carriers as all their valleys do, is 13.5 mₑ. At the edge's own wavevector, the next band of its spin lies 0.19 eV higher. Among the states within 0.1 eV of the edge, that vertical distance falls to about 0.10 eV. The other spin's edge lies at about the same level.", "The remaining notes are on the crystal's structure and ground state.", "The magnetic order is undecided, since the lowest states are too close to rank with confidence."], "on_the_method": {"known_error": "We have no test on magnets or on bands as narrow as its electrons' and holes', whose masses depend strongly on the functional and the U, and whose real carriers often hop as small polarons."}}, "run_times": {"this_property": ["r²SCAN+U single point with band energies, 9 runs (36 atoms, 98 k-points, spin-polarised): from 40 s (bands at 1 k-point) to 3.4 min (bands at 160 k-points) on 16 vCPUs (AMD EPYC), summing to 21 min.", "BoltzTraP2, band interpolation and Boltzmann transport (36 atoms, 22 bands, 296 irreducible k-points): 17 s on 4 vCPUs (AMD EPYC).", "Together these used 5.5 vCPU-hours."]}}